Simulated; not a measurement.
{"formula": "Cu4CdZnSn2S8", "space_group": "P-42m", "property": "infrared spectrum", "method": {"name": "r²SCAN, from the harmonic vibrations at Γ and the Born charges", "program": "dft", "known_error": "In our tests of r²SCAN on 200 measured infrared and Raman lines of 41 crystals, half of the frequencies were within 1.6% and nine in ten within 7%, soft ones worst, but no intensity was compared with a measurement."}, "notes": ["By symmetry, the optical modes are 5A1 + 3B1, seen in Raman spectra alone; 8B2 + 13E, seen in both Raman and infrared spectra; and 3A2, seen in neither.", "Only a few kinds of bond are examined in naming a mode's motion, so it may also stretch others.", "The lines are at their harmonic, transverse frequencies. Stability away from Γ wasn't calculated. Intensities are areas, averaged over directions and for a mole of the formula as it's written. A relative one has the largest as 100, and is null where symmetry forbids the line. Brackets give the direction of the field that is absorbed. Only the main shares of the kinetic energy are given.", "The values leave out spin–orbit coupling.", "The remaining notes are on the crystal's structure and ground state.", "r²SCAN puts Cu's and Ag's filled d levels too high, so such a compound's gap is typically 0.6 to 1.1 eV too narrow, and can close."], "structure": {"cell": {"a": 5.488, "c": 10.894}, "sites": [["Cu", "4m", 0, 0.5, 0.256], ["Cd", "1a", 0, 0, 0], ["Zn", "1b", 0.5, 0.5, 0.5], ["Sn", "1c", 0, 0, 0.5], ["Sn", "1d", 0.5, 0.5, 0], ["S", "4n", 0.2569, 0.2569, 0.142], ["S", "4n", 0.2558, 0.2558, 0.6303]], "relaxed_in": "r²SCAN", "starting_structure": "a calculated one from the Materials Project"}, "values": {"infrared_active_lines": 21, "strongest_line_cm-1": 228, "its_intensity_km_per_mol": 1209, "total_intensity_km_per_mol": 3557, "highest_polar_longitudinal_frequency_cm-1": 356, "lines": [{"frequency_cm-1": 53, "symmetry": "E (⊥ c)", "relative_intensity": 0, "raman_active": true, "kinetic_energy": "Cd 36%, Cu 30%, S 18%"}, {"frequency_cm-1": 63, "symmetry": "E (⊥ c)", "relative_intensity": 0, "raman_active": true, "kinetic_energy": "Cu 62%, S 19%"}, {"frequency_cm-1": 68, "symmetry": "A2", "relative_intensity": null, "raman_active": false, "kinetic_energy": "Cu 88%"}, {"frequency_cm-1": 68, "symmetry": "B2 (∥ c)", "relative_intensity": 0, "raman_active": true, "kinetic_energy": "Cd 55%, Sn 26%"}, {"frequency_cm-1": 72, "symmetry": "E (⊥ c)", "relative_intensity": 0, "raman_active": true, "kinetic_energy": "Cu 33%, Sn 29%, Zn 21%"}, {"frequency_cm-1": 78, "symmetry": "B1", "relative_intensity": null, "raman_active": true, "kinetic_energy": "Cu 91%"}, {"frequency_cm-1": 84, "symmetry": "E (⊥ c)", "relative_intensity": 0, "raman_active": true, "kinetic_energy": "Cu 44%, Sn 33%"}, {"frequency_cm-1": 91, "symmetry": "B2 (∥ c)", "relative_intensity": 0, "raman_active": true, "kinetic_energy": "Sn 44%, Zn 38%"}, {"frequency_cm-1": 99, "symmetry": "E (⊥ c)", "relative_intensity": 0, "raman_active": true, "kinetic_energy": "Cu 56%, Sn 18%"}, {"frequency_cm-1": 115, "symmetry": "A1", "relative_intensity": null, "raman_active": true, "kinetic_energy": "Cu 95%"}, {"frequency_cm-1": 120, "symmetry": "B2 (∥ c)", "relative_intensity": 0, "raman_active": true, "kinetic_energy": "Sn 48%, S 23%, Zn 18%"}, {"frequency_cm-1": 144, "symmetry": "B2 (∥ c)", "relative_intensity": 2, "raman_active": true, "kinetic_energy": "Cu 70%"}, {"frequency_cm-1": 144, "symmetry": "E (⊥ c)", "relative_intensity": 0, "raman_active": true, "kinetic_energy": "Cu 57%, Sn 19%, Cd 18%"}, {"frequency_cm-1": 159, "symmetry": "E (⊥ c)", "relative_intensity": 0, "raman_active": true, "kinetic_energy": "Cu 41%, Zn 34%, Sn 19%"}, {"frequency_cm-1": 228, "symmetry": "E (⊥ c)", "relative_intensity": 100, "raman_active": true, "kinetic_energy": "S 73%, Cu 22%", "motion": "stretches Cu–S"}, {"frequency_cm-1": 242, "symmetry": "E (⊥ c)", "relative_intensity": 3, "raman_active": true, "kinetic_energy": "S 79%, Cu 21%", "motion": "stretches Cu–S"}, {"frequency_cm-1": 265, "symmetry": "A1", "relative_intensity": null, "raman_active": true, "kinetic_energy": "S 95%", "motion": "stretches Cu–S"}, {"frequency_cm-1": 266, "symmetry": "A2", "relative_intensity": null, "raman_active": false, "kinetic_energy": "S 88%", "motion": "stretches Cu–S"}, {"frequency_cm-1": 267, "symmetry": "E (⊥ c)", "relative_intensity": 6, "raman_active": true, "kinetic_energy": "S 84%", "motion": "stretches Zn–S"}, {"frequency_cm-1": 275, "symmetry": "B2 (∥ c)", "relative_intensity": 54, "raman_active": true, "kinetic_energy": "S 68%, Zn 15%", "motion": "stretches Zn–S"}, {"frequency_cm-1": 276, "symmetry": "A2", "relative_intensity": null, "raman_active": false, "kinetic_energy": "S 100%", "motion": "stretches Cu–S"}, {"frequency_cm-1": 277, "symmetry": "E (⊥ c)", "relative_intensity": 36, "raman_active": true, "kinetic_energy": "S 87%"}, {"frequency_cm-1": 286, "symmetry": "B1", "relative_intensity": null, "raman_active": true, "kinetic_energy": "S 92%", "motion": "stretches Cu–S"}, {"frequency_cm-1": 291, "symmetry": "B2 (∥ c)", "relative_intensity": 2, "raman_active": true, "kinetic_energy": "S 84%"}, {"frequency_cm-1": 292, "symmetry": "A1", "relative_intensity": null, "raman_active": true, "kinetic_energy": "S 100%"}, {"frequency_cm-1": 298, "symmetry": "B1", "relative_intensity": null, "raman_active": true, "kinetic_energy": "S 99%", "motion": "stretches Cu–S"}, {"frequency_cm-1": 313, "symmetry": "A1", "relative_intensity": null, "raman_active": true, "kinetic_energy": "S 100%"}, {"frequency_cm-1": 323, "symmetry": "E (⊥ c)", "relative_intensity": 28, "raman_active": true, "kinetic_energy": "S 82%, Sn 18%"}, {"frequency_cm-1": 326, "symmetry": "A1", "relative_intensity": null, "raman_active": true, "kinetic_energy": "S 100%"}, {"frequency_cm-1": 331, "symmetry": "E (⊥ c)", "relative_intensity": 41, "raman_active": true, "kinetic_energy": "S 82%, Sn 17%"}, {"frequency_cm-1": 346, "symmetry": "B2 (∥ c)", "relative_intensity": 20, "raman_active": true, "kinetic_energy": "S 85%"}, {"frequency_cm-1": 356, "symmetry": "B2 (∥ c)", "relative_intensity": 0, "raman_active": true, "kinetic_energy": "S 79%, Sn 19%"}]}, "ground_state": {"method": "r²SCAN", "program": "dft", "energy_above_hull_meV_per_atom": 10, "magnetic_order": "none"}, "notes_on_the_results": {"notes": ["The Born charges, as means over directions and each element's atoms, are 0.87 for Cu, 2.24 for Cd, 2.16 for Zn, 3.11 for Sn and −1.77 for S. A line's dipole needn't follow from the mean Born charges, since their principal values run from −2.67 to −1.06 for S."]}, "run_times": {"this_property": ["r²SCAN DFPT Γ-point phonons, permittivity and Born charges with their ground state (16 atoms, 128 k-points, further k-points of its own for the field's response): 2.9 min on 16 vCPUs (AMD EPYC)."]}}